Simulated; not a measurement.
{"material": "I4/mmm In(001) on P-42₁c Pd₄S(001)", "family": "joints between two conductors", "design": {"substrate": "Pd4S", "film": "In", "fit": 1}, "method": "One abrupt interface between two stoichiometric slabs in vacuum, at 0 K, with the film strained to the substrate. Indices are on the axes of each space group's standard setting. Each crystal was relaxed beforehand in r²SCAN+rVV10 in VASP. The learned potential PET-MAD ranked its faces and endings, and with D3 chose the arrangement, and but for magnetic metals and some other magnets set the film's thinning and inner displacements and each slab's far face, which DFT holds as they are. r²SCAN+rVV10 in our DFT code (PAW, 480 eV, dipole correction) relaxed up to 6 Å on each side of the interface, and the same atoms of each slab alone, for up to three pairs of endings. The values are those of the pair with the highest work of separation less the cost of its two cuts, which is the potential's less what the bare slabs gain in DFT.", "check_against_measurements": {"summary": "The works were compared with published values for 30 pairs. The 6 pairs of solid elements, whose values rest on estimated surface energies, were 0.27 J/m² off (root mean square), but the 24 of a metal on a carbide, nitride or boride, mostly measured as liquid drops and then raised by 28% (the median by which the solid metals' calculated surface energies exceed their liquids' measured surface tensions), were 1.3 J/m² too high on average, and their differences hardly beat predicting none (1.15 against 1.26 J/m²). The work functions of 41 faces, nearly all of elements, were 0.31 eV off, and 0.11 eV too low on average. Works between other compounds, and the distance, are unchecked. About a fifth of the library was added after this comparison: most of its magnets, ordered alloys and semimetals, every crystal of over 24 atoms, and those with Pr, Nd or a noble gas.", "properties": {"work of separation": {"bar": "missed, with an error in a change of 1.18 J/m², against a bar of 0.45 and 1.44 for predicting no change", "least_change_taken_as_resolved": "1.45 J/m²"}, "contact potential": {"bar": "missed, with an error in a change of 0.41 eV, against a bar of 0.30 and 0.82 for predicting no change", "least_change_taken_as_resolved": "0.45 eV"}}}, "warnings": ["Nothing tests how far the two crystals would react in time, or whether this interface could be grown. Other faces, endings or oxygen contents can give very different values."], "caution": "Some of these results are doubtful; see the notes after them.", "substrate": {"formula": "Pd4S", "space_group": "P-42_1c", "face": "(001)", "cells_in_the_ending": 1, "outer_planes_before_relaxing": "Pd₂, Pd₂ at 1.0 Å, S at 1.9 Å, Pd₂ at 2.8 Å", "on_the_relaxed_bare_face": "each element's outermost atom lies at a depth of 0.0 Å for Pd and 1.6 Å for S", "bare_work_function_eV": 4.75}, "film": {"formula": "In", "space_group": "I4/mmm", "face": "(001)", "cells_in_the_ending": 1, "outer_planes_before_relaxing": "In, In at 2.4 Å", "note": "The lattice lengths are the unstrained crystal's, and the bare levels the strained film's.", "bare_work_function_eV": 3.93}, "fit": "5 cells of In(001) on 2 of Pd₄S(001), with [2-10] along [110], in 52.7 Å² and 75 atoms; the film is strained by −1.8% and −1.8% in the plane and +4.1% along its normal", "values": {"work_of_separation_J_per_m2": 3.12, "shortest_distance_across_A": 2.55, "contact_potential_eV": -0.82}, "standard_errors": {}, "definitions": {"work_of_separation_J_per_m2": "The energy to part the interface into two relaxed slabs, with the film still strained.", "shortest_distance_across_A": "The shortest distance between an atom of the substrate and one of the film.", "contact_potential_eV": "The film's work function less the substrate's, on the bare faces that join."}, "search": ["the learned potential PET-MAD, with D3's dispersion, relaxed 48 placings of 3 pairs of endings, and has a work of separation of 3.15 J/m² for this one", "Pd₄S ends, before relaxing and in one cell of its face, in Pd₂, Pd₂ at 1.0 Å, S at 1.9 Å, Pd₂ at 2.8 Å"], "other_endings": ["in the same DFT with Pd₄S ending in Pd₂, S at 0.9 Å, Pd₂ at 1.8 Å, Pd₂ at 2.8 Å, which ranks 0.59 J/m² behind: contact potential −1.05 eV and work of separation 2.72 J/m², with a bare work function of 4.98 eV for Pd₄S and In–Pd nearest across (its joined cell's furthest atom, of In, moved 3.75 Å; less sure, for a rearranged joined cell, the start of a reaction or of mixing and a slab that may have changed form)", "in the same DFT with Pd₄S ending in S, Pd₂ at 0.9 Å, Pd₂ at 1.9 Å, S at 2.8 Å, which ranks 1.25 J/m² behind: contact potential −1.40 eV and work of separation 1.86 J/m², with a bare work function of 5.33 eV for Pd₄S and In–Pd nearest across (its joined cell's furthest atom, of In, moved 1.68 Å; less sure, for a rearranged joined cell, the start of a reaction or of mixing and a slab that may have changed form)"], "bonding": "shortest distance across 2.55 Å (In–Pd, the film's atom first); contacts within 1.17 times their covalent radii and 0.7 Å of both atoms' shortest: In–Pd 39.8 per nm² at 2.55–3.08 Å", "structure": {"cell_A": [[5.136, 5.136, 0.0], [-5.136, 5.136, 0.0], [0.0, 0.0, 38.4]], "symbols": "S Pd Pd Pd Pd S Pd Pd Pd Pd S Pd Pd Pd Pd S Pd Pd Pd Pd S Pd Pd Pd Pd S Pd Pd Pd Pd S Pd Pd Pd Pd S Pd Pd Pd Pd S Pd Pd Pd Pd S Pd Pd Pd Pd In In In In In In In In In In In In In In In In In In In In In In In In In", "substrate_atoms": 50, "positions_from_the_learned_potential_A": [[-2.55, 7.7, 7.01], [-1.41, 5.89, 7.83], [1.43, 4.38, 7.82], [1.15, 1.76, 8.66], [-1.13, 8.5, 8.67], [-5.13, 5.14, 9.71], [1.84, 3.9, 10.53], [-1.84, 6.36, 10.54], [-0.75, 8.9, 11.56], [0.75, 1.37, 11.55], [2.57, 2.57, 12.42], [-1.38, 5.89, 13.31], [1.38, 4.38, 13.31], [1.19, 1.81, 14.34], [-1.19, 8.46, 14.34], [5.12, 5.16, 15.18], [1.83, 3.96, 16.11], [-1.84, 6.35, 16.14], [-0.65, 8.85, 17.28], [0.66, 1.5, 17.19], [2.57, 2.6, 17.86], [-1.3, 6.33, 19.29], [1.33, 4.22, 19.01], [0.77, 1.57, 20.12], [-0.24, 9.18, 20.31], [-2.55, 2.57, 7.01], [3.73, 5.89, 7.83], [-3.71, 4.38, 7.82], [1.15, 6.9, 8.66], [-1.13, 3.36, 8.67], [0.0, 5.14, 9.71], [-3.3, 3.9, 10.53], [3.3, 6.36, 10.54], [-0.75, 3.77, 11.56], [0.75, 6.5, 11.55], [2.57, 7.7, 12.42], [3.76, 5.89, 13.31], [-3.76, 4.38, 13.31], [1.19, 6.95, 14.34], [-1.19, 3.33, 14.34], [-0.02, 5.15, 15.2], [-3.36, 3.93, 15.99], [3.31, 6.34, 16.03], [-0.8, 3.92, 17.17], [0.73, 6.41, 17.23], [2.54, 7.7, 17.84], [3.6, 5.82, 18.73], [-3.39, 4.61, 18.61], [1.39, 7.02, 20.02], [-1.27, 3.32, 19.88], [0.57, 7.71, 31.39], [-1.49, 8.73, 28.97], [0.57, 7.71, 26.56], [3.26, 3.52, 24.19], [0.49, 7.75, 22.54], [-0.46, 0.52, 31.39], [2.62, 6.68, 28.97], [-0.46, 0.52, 26.56], [2.82, 6.71, 24.3], [3.53, 6.13, 21.43], [-2.52, 6.68, 31.39], [0.56, 2.57, 28.97], [-2.51, 6.68, 26.56], [0.51, 2.41, 23.1], [2.71, 3.0, 21.12], [1.59, 4.62, 31.39], [-0.46, 5.65, 28.97], [1.6, 4.63, 26.56], [-0.39, 5.28, 24.22], [0.17, 5.01, 21.29], [-1.49, 3.6, 31.39], [-3.54, 4.62, 28.97], [-1.48, 3.6, 26.56], [-3.56, 4.89, 24.29], [-2.91, 4.83, 21.32]], "relaxed_positions_A": [[-2.55, 7.7, 7.01], [-1.41, 5.89, 7.83], [1.43, 4.38, 7.82], [1.15, 1.76, 8.66], [-1.13, 8.5, 8.67], [-5.13, 5.14, 9.71], [1.84, 3.9, 10.53], [-1.84, 6.36, 10.54], [-0.75, 8.9, 11.56], [0.75, 1.37, 11.55], [2.57, 2.57, 12.42], [-1.38, 5.89, 13.31], [1.38, 4.38, 13.31], [1.19, 1.81, 14.34], [-1.19, 8.46, 14.34], [5.12, 5.15, 15.21], [1.83, 3.95, 16.11], [-1.83, 6.36, 16.14], [-0.64, 8.87, 17.31], [0.68, 1.47, 17.2], [2.57, 2.61, 17.88], [-1.3, 6.32, 19.31], [1.35, 4.25, 19.02], [0.8, 1.57, 20.14], [-0.24, 9.19, 20.32], [-2.55, 2.57, 7.01], [3.73, 5.89, 7.83], [-3.71, 4.38, 7.82], [1.15, 6.9, 8.66], [-1.13, 3.36, 8.67], [0.0, 5.14, 9.71], [-3.3, 3.9, 10.53], [3.3, 6.36, 10.54], [-0.75, 3.77, 11.56], [0.75, 6.5, 11.55], [2.57, 7.7, 12.42], [3.76, 5.89, 13.31], [-3.76, 4.38, 13.31], [1.19, 6.95, 14.34], [-1.19, 3.33, 14.34], [-0.01, 5.15, 15.22], [-3.35, 3.92, 15.99], [3.3, 6.33, 16.03], [-0.78, 3.9, 17.17], [0.73, 6.42, 17.23], [2.55, 7.7, 17.84], [3.62, 5.85, 18.75], [-3.37, 4.58, 18.63], [1.39, 7.04, 20.04], [-1.24, 3.32, 19.91], [0.53, 7.72, 31.65], [-1.53, 8.75, 29.23], [0.53, 7.72, 26.82], [3.21, 3.55, 24.24], [0.48, 7.76, 22.58], [-0.5, 0.53, 31.65], [2.58, 6.69, 29.23], [-0.49, 0.53, 26.82], [2.83, 6.73, 24.34], [3.53, 6.12, 21.45], [-2.55, 6.69, 31.65], [0.53, 2.59, 29.23], [-2.55, 6.7, 26.82], [0.48, 2.46, 23.07], [2.72, 3.01, 21.15], [1.56, 4.64, 31.65], [-0.5, 5.67, 29.23], [1.56, 4.64, 26.82], [-0.47, 5.28, 24.24], [0.19, 5.04, 21.31], [-1.53, 3.61, 31.65], [-3.58, 4.64, 29.23], [-1.52, 3.62, 26.82], [-3.62, 4.95, 24.31], [-2.9, 4.82, 21.35]], "largest_force_eV_per_A": 0.061}, "notes_on_the_results": {"warnings": ["The joined cell has rearranged, moving an atom of Pd in Pd₄S by 1.3 Å and an atom of In in In by 1.9 Å, and another search could end elsewhere.", "The calculated cell of In differs in shape from its measured one by over 5%, so the fit and the strains may not be the real crystal's."]}, "run_times": ["structure search with the learned potential PET-MAD and D3 (75 atoms): 170 s on 16 vCPUs (Intel Xeon).", "r²SCAN+rVV10 relaxation of a slab in our DFT code, 7 runs (25 to 75 atoms): 25 to 274 s each on 16 vCPUs (AMD EPYC, Intel Xeon).", "r²SCAN+rVV10 single point of a slab in our DFT code, 7 runs (25 to 75 atoms): 22 to 345 s each on 16 vCPUs (AMD EPYC)."]}